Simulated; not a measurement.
{"series": "ZrO2 with n Al on cation sites, n Y on cation sites and n anion vacancies, in a cell of 32 formula units, stress-free", "what_changes": "the number n", "about": "These values are gathered from the members' own records, and the series may have further members that aren't given here. A pair of members is compared in the methods that have both. The methods disagree on it if two put it in opposite orders, each by more than any stated margin, and it's otherwise too close to tell if one is within that margin. Signs are counted likewise. A percentage is null where the mean size is within the margin. Agreement between methods doesn't show that they're right.", "quantities": [{"quantity": "the monoclinic (P2₁/c) phase's energy over the polar phase's, in meV per formula unit", "methods_and_checks": ["DFT, from structures that the learned potential PET-MAD proposed. Each semilocal functional has its own relaxations, and any other method is a single point on those of r²SCAN+rVV10. The nearest checks against measurements follow, for r²SCAN+rVV10. The tetragonal phase's energy over the monoclinic's at 0 K, against the heats of that change in hot HfO2 and ZrO2: 28% too high on 2 values (mark 30%); the change is 98% off. This missed our marks. Whether the dopants with which one lab found a high remanent polarisation (Y, La, Sr, Ba, Nd, Sm and Er) favour polar over monoclinic HfO2, at 6.25%, more than those with a low one (Al, Ga, In, Mg, Co and Ni): 42 of 42 pairs go the right way. This met our marks. The order within either group wasn't tested. Which way HfO2's phases move with more Y, Sr, Ba, Mg or Ce, against experiment: 5 of 6 go the right way. This met our marks. The wrong one is Mg's."], "members": [{"member": "n = 0 (Zr32O64)", "r²SCAN+rVV10": -34.2, "r²SCAN": -50.4, "PBEsol": -52.7, "LDA": -39.5, "HSE06": -62.7, "RPA@r²SCAN": -39.3}, {"member": "n = 1 (Zr30AlYO63)", "r²SCAN+rVV10": -32.1, "r²SCAN": -44.1, "PBEsol": -49.0, "LDA": -38.4, "HSE06": -54.1}, {"member": "n = 2 (Zr28Al2Y2O62)", "note": "Its own record lists a doubt. Of two searches for the stress-free polar phase, before any neutral vacancy was added, the less distorted cell was kept, which lay 13% of the way to another phase or variant. The other, at 38%, was 8 meV per formula unit lower in r²SCAN+rVV10.", "r²SCAN": -51.1, "PBEsol": -53.4, "LDA": -41.5, "HSE06": -65.1}]}, {"quantity": "the tetragonal (P4₂/nmc) phase's energy over the polar phase's, in meV per formula unit", "methods_and_checks": ["DFT, from structures that the learned potential PET-MAD proposed. Each semilocal functional has its own relaxations, and any other method is a single point on those of r²SCAN+rVV10. The nearest checks against measurements follow, for r²SCAN+rVV10. The tetragonal phase's energy over the monoclinic's at 0 K, against the heats of that change in hot HfO2 and ZrO2: 28% too high on 2 values (mark 30%); the change is 98% off. This missed our marks. Whether the dopants with which one lab found a high remanent polarisation (Y, La, Sr, Ba, Nd, Sm and Er) favour polar over monoclinic HfO2, at 6.25%, more than those with a low one (Al, Ga, In, Mg, Co and Ni): 42 of 42 pairs go the right way. This met our marks. The order within either group wasn't tested. Which way HfO2's phases move with more Y, Sr, Ba, Mg or Ce, against experiment: 5 of 6 go the right way. This met our marks. The wrong one is Mg's."], "members": [{"member": "n = 0 (Zr32O64)", "r²SCAN+rVV10": 26.8, "r²SCAN": 30.4, "PBEsol": 26.0, "LDA": 10.1, "HSE06": 31.7, "RPA@r²SCAN": 24.3}, {"member": "n = 1 (Zr30AlYO63)", "r²SCAN+rVV10": -8.0, "r²SCAN": -1.4, "PBEsol": -6.1, "LDA": -24.1, "HSE06": 1.6}, {"member": "n = 2 (Zr28Al2Y2O62)", "note": "Its own record lists a doubt. Of two searches for the stress-free polar phase, before any neutral vacancy was added, the less distorted cell was kept, which lay 13% of the way to another phase or variant. The other, at 38%, was 8 meV per formula unit lower in r²SCAN+rVV10.", "r²SCAN": -49.6, "PBEsol": -54.0, "LDA": -76.2, "HSE06": -48.3}]}, {"quantity": "the polar phase's gap, in eV", "methods_and_checks": ["DFT, from structures that the learned potential PET-MAD proposed. Each semilocal functional has its own relaxations, and any other method is a single point on those of r²SCAN+rVV10. The gap counts a defect's level. The nearest checks against measurements follow. The HSE06 gap, against a film of Hf0.5Zr0.5O2: 6% too high on 1 value (mark 10%). This met our marks."], "members": [{"member": "n = 0 (Zr32O64)", "r²SCAN+rVV10": 4.4, "r²SCAN": 4.4, "PBEsol": 3.87, "LDA": 3.9, "HSE06": 5.52, "G₀W₀@r²SCAN": 5.76}, {"member": "n = 1 (Zr30AlYO63)", "r²SCAN+rVV10": 4.04, "r²SCAN": 4.12, "PBEsol": 3.62, "LDA": 3.58, "HSE06": 5.19}, {"member": "n = 2 (Zr28Al2Y2O62)", "note": "Its own record lists a doubt. Of two searches for the stress-free polar phase, before any neutral vacancy was added, the less distorted cell was kept, which lay 13% of the way to another phase or variant. The other, at 38%, was 8 meV per formula unit lower in r²SCAN+rVV10.", "r²SCAN+rVV10": 3.79, "r²SCAN": 3.88, "PBEsol": 3.39, "LDA": 3.32, "HSE06": 4.9}], "agreement": {"margin": 0.03, "all methods": {"on_each_member's_sign": {"agree": 3, "disagree": 0}, "on_each_pair's_order": {"agree": 3, "disagree": 0}}, "r²SCAN against r²SCAN+rVV10": {"on_each_member's_sign": {"agree": 3, "disagree": 0}, "on_each_pair's_order": {"agree": 3, "disagree": 0}, "mean_difference": 0.0567, "mean_absolute_difference_as_percent_of_the_mean_size": 1.4, "mean_absolute_difference_in_changes_between_members_as_percent_of_their_mean_size": 14.8}, "PBEsol against r²SCAN+rVV10": {"on_each_member's_sign": {"agree": 3, "disagree": 0}, "on_each_pair's_order": {"agree": 3, "disagree": 0}, "mean_difference": -0.45, "mean_absolute_difference_as_percent_of_the_mean_size": 11.0, "mean_absolute_difference_in_changes_between_members_as_percent_of_their_mean_size": 21.3}, "LDA against r²SCAN+rVV10": {"on_each_member's_sign": {"agree": 3, "disagree": 0}, "on_each_pair's_order": {"agree": 3, "disagree": 0}, "mean_difference": -0.477, "mean_absolute_difference_as_percent_of_the_mean_size": 11.7, "mean_absolute_difference_in_changes_between_members_as_percent_of_their_mean_size": 6.6}, "HSE06 against r²SCAN+rVV10": {"on_each_member's_sign": {"agree": 3, "disagree": 0}, "on_each_pair's_order": {"agree": 3, "disagree": 0}, "mean_difference": 1.13, "mean_absolute_difference_as_percent_of_the_mean_size": 27.6, "mean_absolute_difference_in_changes_between_members_as_percent_of_their_mean_size": 6.6}}}, {"quantity": "the barrier to uniform reversal by the tetragonal structure, in meV per formula unit", "methods_and_checks": ["DFT, from structures that the learned potential PET-MAD proposed. Each semilocal functional has its own relaxations, and any other method is a single point on those of r²SCAN+rVV10. A barrier is its top over the starting state, so it leaves out the larger climb from any lower structure on the way. Barriers have no measured values. The nearest checks against measurements follow, for r²SCAN+rVV10. The steepest slope of a uniform reversal's energy against its polarisation, on the route where it's least, against the coercive fields along c of (111) HfO2 films with Ce, Y or Zr: 7.7 times as large on 5 values (mark 50%). This missed our marks. Films switch by nuclei and moving walls."], "members": [{"member": "n = 0 (Zr32O64)", "r²SCAN+rVV10": 42.2, "r²SCAN": 40.8, "PBEsol": 41.5, "LDA": 39.0, "HSE06": 41.1, "RPA@r²SCAN": 45.6}, {"member": "n = 1 (Zr30AlYO63)", "r²SCAN+rVV10": 21.8, "r²SCAN": 26.4, "PBEsol": 24.4, "LDA": 22.4, "HSE06": 22.9}, {"member": "n = 2 (Zr28Al2Y2O62)", "note": "No value, as the reversed state relaxed to a structure nearer to the tetragonal phase."}], "agreement": {"margin": 2.0, "all methods": {"on_each_member's_sign": {"agree": 2, "disagree": 0}, "on_each_pair's_order": {"agree": 1, "disagree": 0}}, "r²SCAN against r²SCAN+rVV10": {"on_each_member's_sign": {"agree": 2, "disagree": 0}, "on_each_pair's_order": {"agree": 1, "disagree": 0}, "mean_difference": 1.6, "mean_absolute_difference_as_percent_of_the_mean_size": 9.4, "mean_absolute_difference_in_changes_between_members_as_percent_of_their_mean_size": 29.4}, "PBEsol against r²SCAN+rVV10": {"on_each_member's_sign": {"agree": 2, "disagree": 0}, "on_each_pair's_order": {"agree": 1, "disagree": 0}, "mean_difference": 0.95, "mean_absolute_difference_as_percent_of_the_mean_size": 5.2, "mean_absolute_difference_in_changes_between_members_as_percent_of_their_mean_size": 16.2}, "LDA against r²SCAN+rVV10": {"on_each_member's_sign": {"agree": 2, "disagree": 0}, "on_each_pair's_order": {"agree": 1, "disagree": 0}, "mean_difference": -1.3, "mean_absolute_difference_as_percent_of_the_mean_size": 5.9, "mean_absolute_difference_in_changes_between_members_as_percent_of_their_mean_size": 18.6}, "HSE06 against r²SCAN+rVV10": {"on_each_member's_sign": {"agree": 2, "disagree": 0}, "on_each_pair's_order": {"agree": 1, "disagree": 0}, "mean_difference": 0.0, "mean_absolute_difference_as_percent_of_the_mean_size": 3.4, "mean_absolute_difference_in_changes_between_members_as_percent_of_their_mean_size": 10.8}}}, {"quantity": "the barrier to uniform reversal across the cation planes, in meV per formula unit", "methods_and_checks": ["DFT, from structures that the learned potential PET-MAD proposed. Each semilocal functional has its own relaxations, and any other method is a single point on those of r²SCAN+rVV10. A barrier is its top over the starting state, so it leaves out the larger climb from any lower structure on the way. Barriers have no measured values. The nearest checks against measurements follow, for r²SCAN+rVV10. The steepest slope of a uniform reversal's energy against its polarisation, on the route where it's least, against the coercive fields along c of (111) HfO2 films with Ce, Y or Zr: 7.7 times as large on 5 values (mark 50%). This missed our marks. Films switch by nuclei and moving walls."], "members": [{"member": "n = 0 (Zr32O64)", "r²SCAN+rVV10": 129.1, "r²SCAN": 142.4, "PBEsol": 134.8, "LDA": 130.7, "HSE06": 163.8, "RPA@r²SCAN": 144.0}, {"member": "n = 1 (Zr30AlYO63)", "r²SCAN+rVV10": 117.4, "r²SCAN": 130.5, "PBEsol": 120.4, "LDA": 115.8, "HSE06": 149.5}, {"member": "n = 2 (Zr28Al2Y2O62)", "note": "No value, as the reversed state relaxed to a structure nearer to the tetragonal phase."}], "agreement": {"margin": 2.0, "all methods": {"on_each_member's_sign": {"agree": 2, "disagree": 0}, "on_each_pair's_order": {"agree": 1, "disagree": 0}}, "r²SCAN against r²SCAN+rVV10": {"on_each_member's_sign": {"agree": 2, "disagree": 0}, "on_each_pair's_order": {"agree": 1, "disagree": 0}, "mean_difference": 13.2, "mean_absolute_difference_as_percent_of_the_mean_size": 10.7, "mean_absolute_difference_in_changes_between_members_as_percent_of_their_mean_size": 1.7}, "PBEsol against r²SCAN+rVV10": {"on_each_member's_sign": {"agree": 2, "disagree": 0}, "on_each_pair's_order": {"agree": 1, "disagree": 0}, "mean_difference": 4.35, "mean_absolute_difference_as_percent_of_the_mean_size": 3.5, "mean_absolute_difference_in_changes_between_members_as_percent_of_their_mean_size": 23.1}, "LDA against r²SCAN+rVV10": {"on_each_member's_sign": {"agree": 2, "disagree": 0}, "on_each_pair's_order": {"agree": 1, "disagree": 0}, "mean_difference": 0.0, "mean_absolute_difference_as_percent_of_the_mean_size": 1.3, "mean_absolute_difference_in_changes_between_members_as_percent_of_their_mean_size": 27.4}, "HSE06 against r²SCAN+rVV10": {"on_each_member's_sign": {"agree": 2, "disagree": 0}, "on_each_pair's_order": {"agree": 1, "disagree": 0}, "mean_difference": 33.4, "mean_absolute_difference_as_percent_of_the_mean_size": 27.1, "mean_absolute_difference_in_changes_between_members_as_percent_of_their_mean_size": 22.2}}}, {"quantity": "the barrier on the lowest free path found, in meV per formula unit", "methods_and_checks": ["DFT, from structures that the learned potential PET-MAD proposed. Each semilocal functional has its own relaxations, and any other method is a single point on those of r²SCAN+rVV10. A barrier is its top over the starting state, so it leaves out the larger climb from any lower structure on the way. On a free path the rows of atoms needn't reverse in step, so its barrier depends on the cell's size. The main method is r²SCAN+rVV10. The other methods have only the saddle that is highest in the main one. Barriers have no measured values. The nearest checks against measurements follow, for r²SCAN+rVV10. The steepest slope of a uniform reversal's energy against its polarisation, on the route where it's least, against the coercive fields along c of (111) HfO2 films with Ce, Y or Zr: 7.7 times as large on 5 values (mark 50%). This missed our marks. Films switch by nuclei and moving walls."], "members": [{"member": "n = 0 (Zr32O64)", "note": "Its rows are in step at its top.", "r²SCAN+rVV10": 42.2, "r²SCAN": 40.8, "PBEsol": 41.6, "LDA": 38.3, "HSE06": 40.9}, {"member": "n = 1 (Zr30AlYO63)", "r²SCAN+rVV10": 15.0, "r²SCAN": 14.8, "PBEsol": 15.9, "LDA": 11.9, "HSE06": 15.3}, {"member": "n = 2 (Zr28Al2Y2O62)", "note": "No value, for a reason that its own record gives."}], "agreement": {"margin": 2.0, "all methods": {"on_each_member's_sign": {"agree": 2, "disagree": 0}, "on_each_pair's_order": {"agree": 1, "disagree": 0}}, "r²SCAN against r²SCAN+rVV10": {"on_each_member's_sign": {"agree": 2, "disagree": 0}, "on_each_pair's_order": {"agree": 1, "disagree": 0}, "mean_difference": -0.8, "mean_absolute_difference_as_percent_of_the_mean_size": 2.8, "mean_absolute_difference_in_changes_between_members_as_percent_of_their_mean_size": 4.4}, "PBEsol against r²SCAN+rVV10": {"on_each_member's_sign": {"agree": 2, "disagree": 0}, "on_each_pair's_order": {"agree": 1, "disagree": 0}, "mean_difference": 0.15, "mean_absolute_difference_as_percent_of_the_mean_size": 2.6, "mean_absolute_difference_in_changes_between_members_as_percent_of_their_mean_size": 5.5}, "LDA against r²SCAN+rVV10": {"on_each_member's_sign": {"agree": 2, "disagree": 0}, "on_each_pair's_order": {"agree": 1, "disagree": 0}, "mean_difference": -3.5, "mean_absolute_difference_as_percent_of_the_mean_size": 12.2, "mean_absolute_difference_in_changes_between_members_as_percent_of_their_mean_size": 2.9}, "HSE06 against r²SCAN+rVV10": {"on_each_member's_sign": {"agree": 2, "disagree": 0}, "on_each_pair's_order": {"agree": 1, "disagree": 0}, "mean_difference": -0.5, "mean_absolute_difference_as_percent_of_the_mean_size": 2.8, "mean_absolute_difference_in_changes_between_members_as_percent_of_their_mean_size": 5.9}}}, {"quantity": "the polarisation that reverses by the tetragonal structure, in μC/cm²", "methods_and_checks": ["DFT, from structures that the learned potential PET-MAD proposed. Each semilocal functional has its own relaxations, and any other method is a single point on those of r²SCAN+rVV10. The nearest checks against measurements follow, for r²SCAN+rVV10. The polarisation by the tetragonal route, against spontaneous ones inferred from Y-doped HfO2 films: 12% off on 3 values (mark 20%). This met our marks. That polarisation, against √3 times the remanent one of (111) HfO2 films with Ce, Y or Zr: 2.1 times as large on 5 values (mark 20%); the changes are 46% off; 2 of 2 go the right way. This missed our marks. A remanent value counts only the part of a film that is polar and switches."], "members": [{"member": "n = 0 (Zr32O64)", "r²SCAN+rVV10": 53.7, "r²SCAN": 51.7, "PBEsol": 54.5, "LDA": 56.4}, {"member": "n = 1 (Zr30AlYO63)", "r²SCAN+rVV10": 43.9, "r²SCAN": 41.7, "PBEsol": 47.5, "LDA": 49.5}, {"member": "n = 2 (Zr28Al2Y2O62)", "note": "No value, as the reversed state relaxed to a structure nearer to the tetragonal phase."}], "agreement": {"margin": 0.3, "all methods": {"on_each_member's_sign": {"agree": 2, "disagree": 0}, "on_each_pair's_order": {"agree": 1, "disagree": 0}}, "r²SCAN against r²SCAN+rVV10": {"on_each_member's_sign": {"agree": 2, "disagree": 0}, "on_each_pair's_order": {"agree": 1, "disagree": 0}, "mean_difference": -2.1, "mean_absolute_difference_as_percent_of_the_mean_size": 4.3, "mean_absolute_difference_in_changes_between_members_as_percent_of_their_mean_size": 2.0}, "PBEsol against r²SCAN+rVV10": {"on_each_member's_sign": {"agree": 2, "disagree": 0}, "on_each_pair's_order": {"agree": 1, "disagree": 0}, "mean_difference": 2.2, "mean_absolute_difference_as_percent_of_the_mean_size": 4.5, "mean_absolute_difference_in_changes_between_members_as_percent_of_their_mean_size": 28.6}, "LDA against r²SCAN+rVV10": {"on_each_member's_sign": {"agree": 2, "disagree": 0}, "on_each_pair's_order": {"agree": 1, "disagree": 0}, "mean_difference": 4.15, "mean_absolute_difference_as_percent_of_the_mean_size": 8.5, "mean_absolute_difference_in_changes_between_members_as_percent_of_their_mean_size": 29.6}}}, {"quantity": "the polarisation that reverses across the cation planes, in μC/cm²", "methods_and_checks": ["DFT, from structures that the learned potential PET-MAD proposed. Each semilocal functional has its own relaxations, and any other method is a single point on those of r²SCAN+rVV10. The nearest checks against measurements follow, for r²SCAN+rVV10. The polarisation by the tetragonal route, against spontaneous ones inferred from Y-doped HfO2 films: 12% off on 3 values (mark 20%). This met our marks. That polarisation, against √3 times the remanent one of (111) HfO2 films with Ce, Y or Zr: 2.1 times as large on 5 values (mark 20%); the changes are 46% off; 2 of 2 go the right way. This missed our marks. A remanent value counts only the part of a film that is polar and switches."], "members": [{"member": "n = 0 (Zr32O64)", "r²SCAN+rVV10": 66.5, "r²SCAN": 67.8, "PBEsol": 66.2, "LDA": 66.1}, {"member": "n = 1 (Zr30AlYO63)", "r²SCAN+rVV10": 70.0, "r²SCAN": 71.5, "PBEsol": 69.6, "LDA": 69.4}, {"member": "n = 2 (Zr28Al2Y2O62)", "note": "No value, as the reversed state relaxed to a structure nearer to the tetragonal phase."}], "agreement": {"margin": 0.3, "all methods": {"on_each_member's_sign": {"agree": 2, "disagree": 0}, "on_each_pair's_order": {"agree": 1, "disagree": 0}}, "r²SCAN against r²SCAN+rVV10": {"on_each_member's_sign": {"agree": 2, "disagree": 0}, "on_each_pair's_order": {"agree": 1, "disagree": 0}, "mean_difference": 1.4, "mean_absolute_difference_as_percent_of_the_mean_size": 2.1, "mean_absolute_difference_in_changes_between_members_as_percent_of_their_mean_size": 5.7}, "PBEsol against r²SCAN+rVV10": {"on_each_member's_sign": {"agree": 2, "disagree": 0}, "on_each_pair's_order": {"agree": 1, "disagree": 0}, "mean_difference": -0.35, "mean_absolute_difference_as_percent_of_the_mean_size": 0.5, "mean_absolute_difference_in_changes_between_members_as_percent_of_their_mean_size": 2.9}, "LDA against r²SCAN+rVV10": {"on_each_member's_sign": {"agree": 2, "disagree": 0}, "on_each_pair's_order": {"agree": 1, "disagree": 0}, "mean_difference": -0.5, "mean_absolute_difference_as_percent_of_the_mean_size": 0.7, "mean_absolute_difference_in_changes_between_members_as_percent_of_their_mean_size": 5.7}}}]}